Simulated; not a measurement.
{"formula": "Mg5CdS6", "space_group": "C2/m", "property": "elastic stiffness", "method": {"name": "r²SCAN, from the stresses under strains of about 1% with the atoms relaxed, at 0 K", "program": "dft", "known_error": "In our tests of r²SCAN on semiconductors and insulators without moments, the bulk modulus was typically 6% from the measured one (167 crystals), and the shear modulus 4%, mostly too high (57)."}, "notes": ["The constants are the independent ones, in Voigt's notation, with x along a and y in the plane of a and b.", "The first three moduli are a polycrystal's, as Hill's means of Reuss's and Voigt's bounds, and they give the sound speeds and the Debye temperature. The hydrostatic bulk modulus is a single crystal's, in the limit of zero pressure. The minimum conductivity is Cahill's estimate of what vibrations alone would carry in the same solid fully disordered, at high temperature, and isn't the crystal's.", "An elastically stable crystal can still have unstable vibrations.", "The remaining notes are on the crystal's structure and ground state.", "The gap in r²SCAN is typically 20 to 30% too narrow, by our tests."], "structure": {"cell": {"a": 6.436, "b": 11.143, "c": 6.434, "beta": 109.52}, "sites": [["Mg", "2a", 0, 0, 0], ["Mg", "4g", 0, 0.3349, 0], ["Mg", "4h", 0, 0.1674, 0.5], ["Cd", "2d", 0, 0.5, 0.5], ["S", "4i", 0.244, 0, 0.7561], ["S", "8j", 0.2448, 0.1704, 0.2466]], "relaxed_in": "r²SCAN", "starting_structure": "a calculated one from the Alexandria database"}, "values": {"bulk_modulus_GPa": 80.1, "shear_modulus_GPa": 52.7, "young_modulus_GPa": 130, "poisson_ratio": 0.23, "elastically_stable": true, "elastic_constants_GPa": {"C11": 152, "C12": 45.3, "C13": 43.4, "C22": 152, "C23": 43.3, "C33": 153, "C44": 51.0, "C55": 51.3, "C66": 53.0, "C15": 2.4, "C25": -2.3, "C35": 0.0, "C46": -2.3}, "density_g_per_cm3": 3.26, "hydrostatic_bulk_modulus_GPa": 80.1, "bulk_modulus_bounds_GPa": [80.1, 80.1], "shear_modulus_bounds_GPa": [52.6, 52.7], "universal_anisotropy_index": 0.01, "bulk_over_shear_modulus": 1.52, "young_moduli_along_x_y_z_GPa": [131, 132, 134], "linear_compressibilities_along_x_y_z_per_TPa": [4.16, 4.15, 4.18], "longitudinal_sound_speed_km_per_s": 6.79, "transverse_sound_speed_km_per_s": 4.02, "mean_sound_speed_km_per_s": 4.45, "debye_temperature_K": 505, "minimum_lattice_thermal_conductivity_W_per_m_K": 1.2}, "ground_state": {"method": "r²SCAN", "program": "dft", "energy_above_hull_meV_per_atom": 26, "magnetic_order": "none"}, "run_times": {"this_property": ["r²SCAN relaxation in a fixed cell for the elastic constants, 8 runs (12 atoms, 100 k-points): from 6 s (2 steps) to 12 s (3 steps) on 16 vCPUs, summing to 70 s."]}}